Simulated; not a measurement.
{"formula": "Tl2IrI2Br4", "space_group": "C2/m", "property": "magnetic ground state among collinear orders", "method": {"name": "r²SCAN+rVV10", "program": "dft", "known_error": "On insulators without a U in our tests, it told rightly whether a magnet has a net moment or is an antiferromagnet in 124 of 135, missed measured ordered moments by 0.4 μB on average, and gave an order to 9 of 22 that really have none. Its competing phases and elements may have used any of our builds. Put on one zero, their energies agreed within 0.13 meV per atom in nine of ten, but about one magnetic run in fifty ended in another state."}, "notes": ["The moments are spins alone, and a site's is that within a sphere whose radius is about 0.4 of its atom's shortest bond.", "The values with spin–orbit coupling rest on a further run, with no atom moved and the spins started along c. All the others leave it out.", "The ground state's band edges weren't searched for again with spin–orbit coupling, so its gap with that may be too wide. The ground state's two gaps alone don't show whether spin–orbit coupling has inverted the bands."], "caution": "Some of these results are doubtful; see the notes after them.", "values": {"magnetic_order": "antiferromagnetic", "kind_of_order_is_decided_in_this_method": true, "net_moment_μB_per_formula_unit": 0.0, "site_moments_μB": {"I": [0.19, -0.19]}, "with_spin_orbit": {"sizes_of_spin_moments_μB": {"I": 0.16}}, "without_it_on_the_same_k_points": {"sizes_of_spin_moments_μB": {"I": 0.19}}, "list_of_orders": [{"order": "the ground state's order (spins opposed in all of the I–I pairs at 5.26 Å and 1/4 at 5.47 Å)", "energy_meV_per_magnetic_atom": -10.5}, {"order": "parallel spins (0.2 μB on Ir)", "energy_meV_per_magnetic_atom": 0}, {"order": "spins opposed in none of the I–I pairs at 5.26 Å and half at 5.47 Å (0.1 μB on Ir)", "energy_meV_per_magnetic_atom": 1.9}, {"order": "no moments", "energy_meV_per_magnetic_atom": 3.7}]}, "structure": {"cell": {"a": 11.938, "b": 7.286, "c": 6.504, "beta": 96.29}, "sites": [["Tl", "4i", 0.3717, 0, 0.2473], ["Ir", "2a", 0, 0, 0], ["I", "4i", 0.1131, 0, 0.6759], ["Br", "8j", 0.1252, 0.2463, 0.1672]], "relaxed_in": "r²SCAN+rVV10", "starting_structure": "a calculated one from the Alexandria database"}, "ground_state": {"method": "r²SCAN+rVV10", "program": "dft", "energy_above_hull_meV_per_atom": 47}, "notes_on_the_results": {"notes": ["By their coarse meshes of k-points, the list's energies can be several meV off.", "Spins are parallel out to 3.34 Å, and opposed in all of the I–I pairs at 5.25 Å and in 1/4 at 5.55 Å.", "This is the lowest state found from eight collinear starts. The list's distances and energies, per I, are from rougher runs with fewer k-points, on the structure relaxed from parallel spins. With the two compared states relaxed and with the full k-points, this state lies 13.3 meV per I below parallel spins.", "In its magnetic order, a distortion strains the crystal by up to 0.3% and shifts atoms by up to 0.02 Å, which is averaged out in the structure that is given.", "In r²SCAN+rVV10, a gap as narrow as this crystal's is often half the real one, or less."]}}